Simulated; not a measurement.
{"formula": "Sr3Nb2O8", "space_group": "R-3m", "property": "Seebeck coefficient against doping and temperature", "of": {"carriers": "holes"}, "method": {"name": "Boltzmann equation at a constant relaxation time, on r²SCAN's bands with spin–orbit coupling", "program": "The DFT code and BoltzTraP2 26.3.1", "known_error": "In our only tests with gaps over 1 eV in r²SCAN, on three oxides and TiCoSb, whose gaps reach 2.2 eV, it fell short of all 14 measured coefficients, typically by a third."}, "notes": ["BoltzTraP2 interpolated the bands from 117 k-points that symmetry leaves distinct, and misses further points near the edges by about 2 meV.", "Each mass is that of one parabolic band with as many holes and the same conductivity or Seebeck coefficient.", "The values without an axis are for grains of all orientations side by side.", "While one sign of carrier conducts, the coefficient depends on how the relaxation time changes with energy, and not on its length. The second set of values has scattering in proportion to the density of states, which in doped crystals missed measurements by more, nearly always falling short, and sometimes had the wrong sign.", "Doping only moves the Fermi level in the static crystal's bands, which is crude at 10²¹ per cm³. Phonon drag and polarons are left out, and whether the crystal can be so doped or so heated isn't calculated.", "The remaining notes are on the crystal's structure and ground state.", "In a wide-gap oxide of Ti, V, Nb, Ta, Mo or W, the gap in r²SCAN is typically 0 to 15% below the measured edge of absorption, by our tests."], "caution": "Some of these results are doubtful; see the notes after them.", "values": {"net_doping_per_cm3": [1e+18, 1e+19, 1e+20, 1e+21], "seebeck_coefficient_microvolt_per_K": {"300 K": [766, 568, 370, 177], "600 K": [831, 632, 434, 237], "900 K": [865, 666, 468, 270]}, "seebeck_coefficient_with_scattering_by_density_of_states_microvolt_per_K": {"300 K": [716, 518, 321, 132], "600 K": [797, 599, 401, 206], "900 K": [841, 643, 445, 248]}, "seebeck_coefficient_by_axis_microvolt_per_K": {"a": {"300 K": [767, 569, 371, 176], "600 K": [826, 628, 430, 231], "900 K": [860, 661, 463, 265]}, "c": {"300 K": [763, 565, 368, 180], "600 K": [845, 647, 449, 254], "900 K": [880, 682, 483, 286]}}, "conductivity_over_relaxation_time_1e18_per_ohm_m_s": {"300 K": [0.0092, 0.092, 0.91, 8.5], "600 K": [0.0062, 0.062, 0.62, 5.8], "900 K": [0.0046, 0.046, 0.46, 4.4]}, "conductivity_over_relaxation_time_by_axis_1e18_per_ohm_m_s": {"a": {"300 K": [0.011, 0.11, 1.1, 10], "600 K": [0.0072, 0.072, 0.72, 6.7], "900 K": [0.0053, 0.053, 0.52, 5.0]}, "c": {"300 K": [0.0059, 0.059, 0.58, 5.3], "600 K": [0.0042, 0.042, 0.42, 4.0], "900 K": [0.0034, 0.034, 0.34, 3.3]}}, "fermi_level_below_the_valence_band_top_eV": {"300 K": [-0.17, -0.11, -0.05, 0.02], "600 K": [-0.4, -0.28, -0.16, -0.04], "900 K": [-0.65, -0.47, -0.29, -0.11]}, "conductivity_mass_in_electron_masses": {"300 K": [3.1, 3.1, 3.1, 3.3], "600 K": [4.5, 4.5, 4.6, 4.8], "900 K": [6.1, 6.1, 6.1, 6.4]}, "seebeck_mass_in_electron_masses": {"300 K": [8.3, 8.3, 8.2, 7.8], "600 K": [6.8, 6.8, 6.8, 6.5], "900 K": [5.9, 5.9, 5.9, 5.7]}, "highest_power_factor_over_relaxation_time_1e10_W_per_m_K2_s": {"300 K": 27, "600 K": 33, "900 K": 32}, "doping_at_that_power_factor_per_cm3": {"300 K": 1e+21, "600 K": 1e+21, "900 K": 1e+21}, "seebeck_coefficient_at_that_power_factor_microvolt_per_K": {"300 K": 177, "600 K": 237, "900 K": 270}, "gap_of_these_bands_eV": 4.96}, "structure": {"cell": {"a": 5.927, "c": 20.098}, "sites": [["Sr", "3a", 0, 0, 0], ["Sr", "6c", 0, 0, 0.1945], ["Nb", "6c", 0, 0, 0.404], ["O", "6c", 0, 0, 0.3131], ["O", "18h", 0.1629, 0.8371, 0.1008]], "relaxed_in": "r²SCAN", "starting_structure": "a calculated one from the Alexandria database"}, "ground_state": {"method": "r²SCAN", "program": "dft", "energy_above_hull_meV_per_atom": 62, "magnetic_order": "none"}, "notes_on_the_results": {"notes": ["The bands have a gap of 4.96 eV, against a gap of 4.95 eV without spin–orbit coupling.", "Within 0.3 eV of their top, the valence bands have maxima at a point near k = (0, 0.56, 0.4) (6 valleys), at Γ (one valley, 0.06 eV lower), at the zone-boundary point k = (0, 0.5, 1) (3 valleys, 0.06 eV lower), at the zone-boundary point k = (0, 0, 1.5) (one valley, 0.08 eV lower) and further off at other points. Here k is in the reciprocal axes of the conventional cell. Valleys with a barrier of under 15 meV between them count as one.", "The highest power factor is sought among the dopings of 10¹⁷ to 10²¹ per cm³ that give the coefficient the carriers' own sign, and leave the Fermi level within 0.5 eV of the gap. At 300, 600 and 900 K it is still rising at one of those limits."]}, "run_times": {"this_property": ["r²SCAN+SOC single point with band energies, 3 runs (13 atoms, 4×4×4 k-mesh): from 12 s (bands at 18 k-points) to 28 s (bands at 107 k-points) on 16 vCPUs (AMD EPYC), summing to 53 s.", "BoltzTraP2, band interpolation and Boltzmann transport (13 atoms, 16 bands, 117 irreducible k-points): 7 s on 4 vCPUs (AMD EPYC).", "BoltzTraP2, band interpolation and search for valleys (13 atoms, 16 bands, 117 irreducible k-points): 3 s on 4 vCPUs (AMD EPYC).", "Together these used 15 vCPU-minutes."]}}